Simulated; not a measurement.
{"formula": "La6Zn5Bi", "space_group": "Cmmm", "property": "Bader charges", "method": {"name": "r²SCAN, with Bader's analysis of the density", "program": "our DFT code", "known_error": "In our tests on over 100 crystals, our DFT code's and VASP's mean charges of an element differed by 0.01 e in the median, and by about 0.3 e at most, in perchlorates, where our DFT code's match a calculation with all the electrons."}, "notes": ["Sites are numbered by element in the order of the structure's list, and are given only where an element's atoms differ by 0.05 e or more.", "A Bader charge is not an oxidation state: in a salt it's usually smaller, and in an alloy it also counts how the atoms share the space.", "Our own script averages the atoms' charges, and gives any maximum of the density on a bond between two like atoms of a non-metal or metalloid to those atoms.", "Electrons between the atoms, as in an electride, count as an atom's unless the density has a maximum there.", "The values leave out spin–orbit coupling."], "values": {"mean_charges_e": {"La": 1.16, "Zn": -1.09, "Bi": -1.51}, "charges_of_unlike_sites_e": {"Zn1": -1.05, "Zn2": -1.22, "Zn3": -0.99}, "mean_basin_volumes_Å3": {"La": 25.9, "Zn": 27.6, "Bi": 39.8}}, "structure": {"cell": {"a": 5.371, "b": 16.333, "c": 7.594}, "sites": [["La", "4k", 0, 0, 0.2398], ["La", "8n", 0, 0.3291, 0.2346], ["Zn", "2b", 0.5, 0, 0], ["Zn", "4i", 0, 0.1627, 0], ["Zn", "4j", 0, 0.1817, 0.5], ["Bi", "2c", 0.5, 0, 0.5]], "relaxed_in": "r²SCAN", "starting_structure": "a calculated one from the Alexandria database"}, "ground_state": {"method": "r²SCAN", "program": "our DFT code", "energy_above_hull_meV_per_atom": 54, "magnetic_order": "none"}, "run_times": {"this_property": ["Our DFT code, r²SCAN single point with Bader charges (12 atoms, 270 k-points): 18 s on 16 vCPUs (AMD EPYC)."]}}